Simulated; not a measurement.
{"formula": "Cs2RbCoCl6", "space_group": "Fm-3m", "property": "orbital make-up of the electronic states", "method": {"name": "r²SCAN+U+rVV10 (U = 2.3 eV on Co), with Löwdin's projections of the states", "program": "our DFT code", "known_error": "In our tests on eleven compounds of Cr to Ni, VASP's U, which acts on other orbitals than our DFT code's, gave the d states 1 to 9 points more of the valence edge, in one made the lowest empty state another band's, and moved the d states' centre up by up to 0.4 eV and the anion's p down by up to 0.6 in the five where those were compared, while another choice of orbitals often changes a share by 10 to 60% of itself."}, "notes": ["Our DFT code projects the states on free atoms' orbitals, made orthogonal by Löwdin's method, and our own script averages over energy, so counts and shares are approximate.", "A shell's centre is the mean energy of the middle 80% of its filled states, over all its element's atoms, and its marks are the means around their 10% and 90% points. Its count includes its share of the bonds, so a formally empty shell has one too.", "Energies are from the valence-band top, and states are counted down to −12 eV, or −17 for Cs 5p, Rb 4p and Cl 3p. A shell may have gaps between its marks, so its centre is a mean and needn't be a level. Weight in a distant band can pull a mark far out, and the centre too.", "The U lowers the filled states of the shell that it acts on and raises the empty ones, so these figures depend on its size.", "The shares of the highest filled and the lowest empty state are means over any states that are degenerate with them. Those within 0.3 eV can differ, since a flatter band nearby can outweigh that state.", "The rest of the states lies in shells that aren't named, such as most elements' outer s, or in no orbital, as between the atoms. Most metals' empty p shells aren't projected on, so their neighbours' counts and shares take in part of that weight.", "The empty d shell of Cs isn't projected on, so the other atoms' shares take in part of that weight.", "These states are calculated without spin–orbit coupling, which would split Cs 5p and Rb 4p.", "The remaining notes are on the crystal's structure and ground state.", "In a compound of low-spin Fe, Co or Ni without moments, the gap in r²SCAN+U+rVV10 can be too wide as well as too narrow."], "structure": {"cell": {"a": 10.584}, "sites": [["Cs", "8c", 0.25, 0.25, 0.25], ["Rb", "4a", 0, 0, 0], ["Co", "4b", 0.5, 0.5, 0.5], ["Cl", "24e", 0.2864, 0, 0]], "relaxed_in": "r²SCAN+U+rVV10 (U = 2.3 eV on Co)", "starting_structure": "a calculated one from the Open Quantum Materials Database"}, "values": {"filled_shells": {"Cs 5p": {"electrons_per_atom": 6.0, "centre_eV": -6.17, "lower_mark_eV": -6.2, "upper_mark_eV": -6.1}, "Rb 4p": {"electrons_per_atom": 6.0, "centre_eV": -8.86, "lower_mark_eV": -8.9, "upper_mark_eV": -8.6}, "Co 3d": {"electrons_per_atom": 7.4, "centre_eV": -1.93, "lower_mark_eV": -3.0, "upper_mark_eV": -0.5}, "Cl 3p": {"electrons_per_atom": 5.6, "centre_eV": -1.36, "lower_mark_eV": -3.1, "upper_mark_eV": -0.2}}, "shares_within_0.3_eV_of_the_valence_band_top_percent": {"Cl 3p": 99, "the rest": 1}, "shares_within_0.3_eV_of_the_conduction_band_bottom_percent": {"Co 3d": 61, "Cl 3p": 33, "the rest": 5}, "shares_of_the_highest_filled_state_percent": {"Cl 3p": 100}, "shares_of_the_lowest_empty_state_percent": {"Co 3d": 63, "Cl 3p": 27, "the rest": 9}}, "ground_state": {"method": "r²SCAN+U+rVV10", "program": "our DFT code", "energy_above_hull_meV_per_atom": 67, "magnetic_order": "none"}, "notes_on_the_results": {"notes": ["The highest energy at which Cs 5p holds most of the states is −6.07 eV, and the next band begins 2.00 eV above that. The highest energy at which Rb 4p holds most of the states is −8.82 eV, and the next band begins 2.50 eV above that."]}, "run_times": {"this_property": ["Our DFT code, r²SCAN+U+rVV10 single point with density of states (10 atoms, 4×4×4 k-mesh, 9×9×9 k-mesh for the density of states): 14 s on 16 vCPUs (Intel Xeon)."]}}